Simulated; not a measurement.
{"formula": "Li5GaO4", "space_group": "Pmmn", "property": "effective masses", "method": {"name": "r²SCAN without spin–orbit coupling or phonons, as the bare bands' conductivity masses, averaged over each edge's carriers at 300 K", "program": "The DFT code and BoltzTraP2 26.3.1", "known_error": "In our tests against HSE06 with spin–orbit coupling, r²SCAN's mean masses were 8% off for the electrons of 12 semiconductors and 13% off for the holes of nine, which were mostly too light."}, "notes": ["A carrier's mass is the harmonic mean over directions.", "The distance to the next band is the least at one k-point, among the states within 0.1 eV of the edge.", "The remaining notes are on the crystal's structure and ground state.", "The gap in r²SCAN is typically 20 to 30% too narrow, by our tests."], "caution": "The crystal's structure or ground state is in some doubt; see the notes after the results.", "values": {"electron_mass_mₑ": 0.55, "electron_masses_by_direction_mₑ": {"along b": 0.52, "along a": 0.56, "along c": 0.58}, "electron_density_of_states_mass_mₑ": 0.54, "effective_density_of_conduction_states_at_300_K_per_cm3": 1e+19, "conduction_bottom_at": "Γ", "distance_to_the_next_conduction_band_eV": 1.49, "hole_mass_mₑ": 2.2, "hole_masses_by_direction_mₑ": {"along a": 1.0, "along c": 4.1, "along b": 8.2}, "hole_density_of_states_mass_mₑ": 3.2, "effective_density_of_valence_states_at_300_K_per_cm3": 1.4e+20, "valence_top_at": "Γ", "distance_to_the_next_valence_band_eV": 0.01}, "structure": {"origin_choice": 2, "cell": {"a": 6.333, "b": 6.494, "c": 4.634}, "sites": [["Li", "2a", 0.25, 0.25, 0.2123], ["Li", "8g", 0.01, 0.5522, 0.2528], ["Ga", "2b", 0.25, 0.75, 0.7729], ["O", "4e", 0.25, 0.5098, 0.9911], ["O", "4f", 0.5048, 0.25, 0.4408]], "relaxed_in": "r²SCAN", "starting_structure": "a guess, made by putting other elements into another crystal's structure, and relaxing or resizing it with learned potentials"}, "ground_state": {"method": "r²SCAN", "program": "dft", "energy_above_hull_meV_per_atom": 11, "magnetic_order": "none"}, "notes_on_the_results": {"notes": ["The remaining notes are on the crystal's structure and ground state.", "The crystal lies 11 meV per atom above another structure of this formula, a measured one (COD 1528895) in space group Pbca."]}, "run_times": {"this_property": ["r²SCAN single point with band energies, 5 runs (20 atoms, 48 k-points): from 8 s (bands at 60 k-points) to 30 s (bands at 264 k-points) on 16 vCPUs (Intel Xeon), summing to 71 s.", "r²SCAN single point with band energies (20 atoms, 48 k-points, bands at 6 k-points): 6 s on 4 vCPUs (Intel Xeon).", "BoltzTraP2, band interpolation and Boltzmann transport (20 atoms, 8 bands, 557 irreducible k-points): 24 s on 4 vCPUs (AMD EPYC).", "Together these used 21 vCPU-minutes."]}}